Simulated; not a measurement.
{"formula": "SrCu(SeO3)2", "space_group": "C2/c", "property": "electronic permittivity and Born charges", "method": {"name": "HSE06 perturbation theory, with the ions held, on the structure from r²SCAN, in its magnetic order and averaged over that order's domains", "program": "dft", "known_error": "In our tests of HSE06 on 15 magnetic insulators, beside four in which it gave no value or didn't finish, the electronic permittivity was typically 6% from the measured one, and no crystal's mean error was much over 10%, except in two compounds of Eu, whose values were 20 and 51% too high."}, "notes": ["The indices and the reflectance, at normal incidence, hold well below the gap and above the vibrations, and the polarisability is by Clausius and Mossotti's relation. A single permittivity is a mean over directions, and the single index and the reflectance follow from the mean electronic permittivity. The principal indices are listed lowest first, and the birefringence is their spread.", "Tensors have x along a and y in the plane of a and b, and a Born tensor is that of the atom at its site's listed position, with a row for each direction of the field. An element's sites are numbered in the structure's order.", "The structure's stability wasn't tested in HSE06.", "The remaining notes are on the crystal's structure and ground state.", "r²SCAN can choose the wrong magnetic order, or give one to a crystal that really has none."], "caution": "The crystal's structure or ground state is in some doubt; see the notes after the results.", "values": {"electronic_permittivity": 3.2, "refractive_index": 1.79, "principal_refractive_indices": [1.665, 1.815, 1.881], "birefringence": 0.216, "reflectance_below_the_gap": 0.08, "electronic_polarisability_Å3_per_formula_unit": 15.5, "electronic_permittivity_tensor": [[2.98, 0, -0.26], [0, 3.54, 0], [-0.26, 0, 3.08]], "born_charges_e": [{"site": "Sr", "mean": 2.6, "tensor": [[2.42, 0, 0.07], [0, 2.45, 0], [-0.09, 0, 2.95]]}, {"site": "Cu", "mean": 1.97, "tensor": [[1.28, 0.02, -0.39], [0.36, 2.69, -0.25], [-0.04, 0.04, 1.95]]}, {"site": "Se", "mean": 2.66, "tensor": [[2.35, 0.03, -0.68], [0.35, 3.34, 0], [-0.93, 0.24, 2.29]]}, {"site": "O1", "mean": -1.72, "tensor": [[-1.69, 0.7, 0.11], [1.13, -2.18, -0.2], [0.52, -0.37, -1.29]]}, {"site": "O2", "mean": -1.68, "tensor": [[-1.16, -0.56, 0.01], [-0.94, -2.58, -0.04], [0.23, 0.33, -1.3]]}, {"site": "O3", "mean": -1.55, "tensor": [[-1.36, -0.04, 0.71], [-0.13, -1.14, -0.29], [0.25, -0.27, -2.14]]}]}, "structure": {"cell": {"a": 8.007, "b": 5.135, "c": 14.915, "beta": 90.34}, "sites": [["Sr", "4e", 0, 0.0541, 0.25], ["Cu", "4a", 0, 0, 0], ["Se", "8f", 0.146, 0.4968, 0.4071], ["O", "8f", 0.0251, 0.293, 0.0823], ["O", "8f", 0.0495, 0.2058, 0.8957], ["O", "8f", 0.1971, 0.4381, 0.3006]], "relaxed_in": "r²SCAN", "starting_structure": "a measured one from the Crystallography Open Database"}, "ground_state": {"method": "r²SCAN", "program": "dft", "energy_above_hull_meV_per_atom": 0, "magnetic_order": "antiferromagnetic"}, "notes_on_the_results": {"notes": ["The remaining notes are on the crystal's structure and ground state.", "Without a U, the gap in r²SCAN of a compound with moments on an open d shell can be several times too narrow."]}, "run_times": {"this_property": ["HSE06 single point (40 atoms, 8 k-points, spin-polarised): 61 s on 16 vCPUs (AMD EPYC).", "HSE06 DFPT permittivity and Born charges with their ground state (40 atoms, 8 k-points, spin-polarised): 27 min on 32 vCPUs (AMD EPYC).", "Together these used 15 vCPU-hours."]}}